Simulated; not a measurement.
{"formula": "BaCuCmO2(BO3)", "space_group": "P4bm", "property": "band gap", "method": {"name": "HSE06, without phonons or spin–orbit coupling, but for the values that name the coupling", "program": "dft", "known_error": "We have no test on such magnets, and in our tests on four magnetic dioxides of actinides HSE06 missed the measured gap by 0.3 eV on average."}, "notes": ["Excitations within a partly filled d shell can absorb light far below this gap.", "That is with the moments along c, and is only an estimate, since a magnet's band edges may be other states in the two methods.", "The remaining notes are on the crystal's structure and ground state.", "Nearly all the compounds of Cm from which the hull is built are copies of like elements' compounds, so a missing competing phase is likelier than usual.", "r²SCAN can choose the wrong magnetic order, or give one to a crystal that really has none."], "structure": {"cell": {"a": 5.505, "c": 7.486}, "sites": [["Ba", "2a", 0, 0, 0], ["Cu", "2b", 0.5, 0, 0.2738], ["Cm", "2a", 0, 0, 0.4937], ["B", "2b", 0.5, 0, 0.7583], ["O", "2b", 0.5, 0, 0.9431], ["O", "4c", 0.1557, 0.6557, 0.67], ["O", "4c", 0.2525, 0.7525, 0.2887]], "relaxed_in": "r²SCAN", "starting_structure": "a guess, made by putting other elements into another crystal's structure, with its cell estimated from like compounds, by learned potentials and a fit to DFT's volumes"}, "values": {"band_gap_eV": 2.81, "gap_type": "indirect", "valence_top_at": "X", "conduction_bottom_at": "M", "least_direct_gap_eV": 3.44, "least_direct_gap_at": "A", "band_gap_with_spin_orbit_eV": 2.76}, "ground_state": {"method": "r²SCAN", "program": "dft", "energy_above_hull_meV_per_atom": 0, "band_gap_eV": 0.54, "band_gap_with_spin_orbit_eV": 0.49, "magnetic_order": "antiferromagnetic"}, "notes_on_the_results": {"notes": ["The gap with spin–orbit coupling is HSE06's, less the 0.05 eV that the coupling takes from the gap in r²SCAN on this structure."]}, "run_times": {"this_property": ["HSE06 single point with band energies (18 atoms, 32 k-points, bands at 2 k-points, spin-polarised): 12 min on 16 vCPUs (Intel Xeon)."]}}